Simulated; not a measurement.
{"formula": "ScCrNi4", "space_group": "F-43m", "property": "electric field gradients and quadrupole couplings", "method": {"name": "r²SCAN", "program": "our DFT code", "known_error": "In our tests on 74 crystals, none a known magnet or with a U, 83 quadrupole couplings lay typically 10% from the measured ones, but small ones can be far off, and in four salts with nearly degenerate d orbitals Fe's Mössbauer splittings were mostly 1.6 to 3 times too large."}, "notes": ["The gradients are for atoms at rest. Vzz is the tensor's principal value of largest size. A coupling is the size of eQVzz/h, for the isotope's tabulated quadrupole moment Q (Stone, IAEA, INDC(NDS)-0833, 2021).", "The gradient at Ni is less sure than the known error says. In our repeats of gradients over 0.3 × 10²¹ V/m² that passed our other checks, our DFT code's and VASP's sizes differed by over a quarter at 17 of 48 sites of Ni and 12 of 44 of Ir, against 4% of all others.", "The gradients are those of the magnetic state, whose order, uneven filling of the orbitals or slight distortion can give a site a gradient or an asymmetry that the structure's symmetry forbids. Where it makes a site's atoms differ, the largest is given. An NQR line leaves out the hyperfine field of that order, which would split it.", "The remaining notes are on the crystal's structure and ground state.", "r²SCAN puts the magnetic metals Cr, Fe and Co too low in energy beside many of their compounds, so one that has been made can seem unstable, most of all where that element is among its competing phases.", "r²SCAN can give a metal moments that are too large, or that the real one lacks, and can choose the wrong order."], "caution": "The crystal's structure or ground state is in some doubt; see the notes after the results.", "values": {"sites": {"Sc": {"Vzz_1e21_V_per_m2": 0.0}, "Cr": {"Vzz_1e21_V_per_m2": 0.0}, "Ni": {"Vzz_1e21_V_per_m2": -0.45, "asymmetry": 0.0, "Vzz_axis": "along ⟨111⟩", "isotope": "61Ni", "quadrupole_coupling_size_MHz": 1.77, "highest_NQR_line_MHz": 0.883}}}, "structure": {"cell": {"a": 6.738}, "sites": [["Sc", "4a", 0, 0, 0], ["Cr", "4c", 0.25, 0.25, 0.25], ["Ni", "16e", 0.6245, 0.6245, 0.6245]], "relaxed_in": "r²SCAN", "starting_structure": "a calculated one from the Alexandria database"}, "ground_state": {"method": "r²SCAN", "program": "our DFT code", "energy_above_hull_meV_per_atom": 21, "magnetic_order": "ferromagnetic", "kind_of_order_is_decided_in_this_method": false}, "notes_on_the_results": {"notes": ["Among the atoms of Ni, Vzz lies along 4 different directions.", "By Löwdin's projections, Ni's d orbitals hold 8.85 electrons, and dxy + dx²−y² − (dxz + dyz)/2 − dz² is +0.12, with z along the axis of Vzz. These counts move charge from anions to cations, so they compare only between sites with like neighbours, and to about 0.03 electron. A positive imbalance makes Vzz more positive, but uneven p orbitals, which aren't counted, often outweigh it.", "The remaining notes are on the crystal's structure and ground state.", "The magnetic order is undecided, since the lowest states are too close to rank with confidence."]}, "run_times": {"this_property": ["Our DFT code, r²SCAN single point with electric field gradients, 2 runs (6 atoms, spin-polarised): 88 s (14×14×14 k-mesh) and 2.2 min (17×17×17 k-mesh) on 4 vCPUs (Intel Xeon).", "Our DFT code, r²SCAN single point (6 atoms, 12×12×12 k-mesh, spin-polarised): 59 s on 4 vCPUs (Intel Xeon).", "Together these used 19 vCPU-minutes."]}}